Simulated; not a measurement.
{"formula": "Rb3TeO3F3", "space_group": "R3", "property": "band gap", "method": {"name": "HSE06, without phonons or spin–orbit coupling, but for the values that name the coupling", "program": "dft", "known_error": "In our tests on crystals other than halides to which it gave 4 to 6 eV, HSE06 missed 14 measured band gaps by 0.4 eV on average, nearly always too narrow, and 28 edges of absorption by as much, either way."}, "notes": ["The change that spin–orbit coupling makes to the gap is from HSE06 made self-consistent with it."], "values": {"band_gap_eV": 4.67, "gap_type": "direct", "valence_top_at": "Γ", "conduction_bottom_at": "Γ", "least_direct_gap_eV": 4.67, "band_gap_with_spin_orbit_eV": 4.67, "least_direct_gap_with_spin_orbit_eV": 4.67}, "structure": {"cell": {"a": 6.51, "c": 15.574}, "sites": [["Rb", "3a", 0, 0, 0], ["Rb", "3a", 0, 0, 0.2403], ["Rb", "3a", 0, 0, 0.4968], ["Te", "3a", 0, 0, 0.7537], ["O", "9b", 0.0477, 0.4659, 0.4711], ["F", "9b", 0.1547, 0.7396, 0.3303]], "relaxed_in": "r²SCAN", "starting_structure": "a calculated one from the Open Quantum Materials Database"}, "ground_state": {"method": "r²SCAN", "program": "dft", "energy_above_hull_meV_per_atom": 0, "band_gap_eV": 3.51, "band_gap_with_spin_orbit_eV": 3.51, "magnetic_order": "none"}, "run_times": {"this_property": ["HSE06 single point with band energies (10 atoms, 3×3×3 k-mesh, bands at 3 k-points): 21 s on 16 vCPUs (Intel Xeon).", "HSE06 single point (10 atoms, 3×3×3 k-mesh): 14 s on 16 vCPUs (Intel Xeon).", "HSE06+SOC single point (10 atoms, 3×3×3 k-mesh): 91 s on 16 vCPUs (Intel Xeon).", "Together these used 34 vCPU-minutes."]}}